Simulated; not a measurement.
{"formula": "CaMg3", "space_group": "P6_3/mmc", "property": "relaxed structure and formation energy", "method": {"name": "r²SCAN", "program": "dft", "known_error": "On alloys and other crystals with few anions or none in our tests, it missed measured formation enthalpies by 0.05 eV per atom and volumes by 1.5% on average. Its competing phases and elements may have used any of our builds. Put on one zero, their energies agreed within 0.13 meV per atom in nine of ten, but about one magnetic run in fifty ended in another state."}, "notes": ["A learned potential took the relaxation's first steps, and DFT finished it. No distortion of lower symmetry was looked for, except any that an order of spins or orbitals brings, so the crystal may be unstable against one.", "The hull is built from a list of measured and predicted phases of these elements, in the same method. Most of those were relaxed by a learned potential and then loosely by DFT, which in a few left the potential's cell as it was.", "The states at the Fermi level are averaged over about 0.1 eV.", "The formation energy is relative to fcc Ca and hcp Mg.", "The relaxed crystal is itself among the listed phases, one from the Materials Project."], "structure": {"cell": {"a": 6.853, "c": 5.283}, "sites": [["Ca", "2c", "1/3", "2/3", 0.25], ["Mg", "6h", 0.8422, 0.6844, 0.25]], "relaxed_in": "r²SCAN", "before_relaxation": {"source": "a calculated one from the Materials Project", "space_group": "P6_3/mmc", "cell": {"a": 6.811, "c": 5.316}, "sites": [["Ca", "2c", "1/3", "2/3", 0.25], ["Mg", "6h", 0.8399, 0.6798, 0.25]]}}, "values": {"formation_energy_eV_per_atom": -0.045, "energy_above_hull_meV_per_atom": 53, "cohesive_energy_eV_per_atom": 1.85, "band_gap_eV": 0.0, "states_at_fermi_level_per_eV_per_atom": 0.51, "unenhanced_sommerfeld_coefficient_mJ_per_K2_per_mol_of_atoms": 1.21, "density_g_per_cm3": 1.75, "volume_Å3_per_atom": 26.86, "magnetic_order": "none", "dimensions_of_bonding": 3, "is_polar": false, "nearest_neighbours_Å": {"Mg–Mg": 3.24, "Ca–Mg": 3.36}, "neighbours": {"Ca": "12 Mg (6 at 3.36 and 6 at 3.43 Å) [anticuboctahedron]", "Mg": "8 Mg (6 at 3.24 and 2 at 3.61 Å) and 4 Ca (2 at 3.36 and 2 at 3.43 Å) [anticuboctahedron]"}, "lowest_mixture_of_other_formulas": [{"formula": "CaMg2", "space_group": "P6_3/mmc", "share_of_atoms": 0.75, "formation_energy_eV_per_atom": -0.131, "structure_is_from": "the Materials Project"}, {"formula": "Mg", "share_of_atoms": 0.25}], "energy_above_that_mixture_meV_per_atom": 53}, "notes_on_the_results": {"notes": ["Another structure of this formula, one from the Materials Project in space group Fm-3m, lies 9 meV per atom below the crystal. That structure has a formation energy of −0.054 eV per atom and 26.1 Å³ per atom, and is listed with 4 atoms in its primitive cell. On its own mesh of k-points, that structure's gap is zero in r²SCAN.", "No lower state came from starting with parallel or opposed spins."]}, "run_times": {"relaxation_and_ground_state": ["The learned potential PET-MAD, first guess at the structure, which DFT may not use (8 atoms): 12 s on 4 vCPUs (AMD EPYC).", "r²SCAN single point, 9 runs (8 atoms): from 6 s (175 k-points, light settings) to 25 s (175 k-points, spin-polarised, light settings) on 4 vCPUs (Intel Xeon), summing to 2.0 min.", "r²SCAN single point, 3 runs (16 atoms, spin-polarised, light settings): from 6 s (100 k-points) to 11 s (126 k-points) on 16 vCPUs (AMD EPYC), summing to 28 s.", "r²SCAN relaxation (8 atoms, 252 k-points, 4 steps): 20 s on 4 vCPUs (Intel Xeon).", "r²SCAN single point with band energies (8 atoms, 288 k-points, bands at 116 k-points): 5 s on 16 vCPUs (AMD EPYC).", "Together these used 19 vCPU-minutes."]}}